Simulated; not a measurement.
{"step": "AlH(CH3)Br* → AlH(CH3)* + Br*", "face": "Al₃Ti(110)", "about": "Part of a network of reactions for the thermal atomic layer deposition of Al3Ti on itself. The slab was cut from the crystal at rev-vdW-DF2's lattice (a = 3.833, c = 8.610 Å), and is 8.1 Å thick, with its lowest 57% of atoms held and Al outermost. In rev-vdW-DF2 it had the lowest surface energy of 23 endings of 9 low-index faces that aren't polar, each in its smallest cell, at chemical potentials midway between those of the film's equilibria with its two neighbouring solids. In rev-vdW-DF2's tests of this slab with Cl, CO and an adatom, a finer k-mesh than the energies' moved an energy of adsorption by up to 0.03 eV (1.9%), a wider cell (where the site was the same) by 0.007 eV (0.5%), and more held layers by 0.07 eV (4.5%), where the percentages are of those energies' mean size.", "method": "Plane-wave PAW DFT in our DFT code. rev-vdW-DF2 made the structures and vibrations, from starts that learned potentials proposed, and r²SCAN+rVV10, optB88-vdW and RPBE are single points on those structures. optB88-vdW is close kin to rev-vdW-DF2, so their agreement shows little, and RPBE has no dispersion, so it binds large fragments too weakly. A star marks what is adsorbed. Each fragment is alone in its cell on a clean face, where a film that grows is crowded and rough. Energies are electronic, with no zero-point energy unless they say so. The slab is Al66Ti18, with its lowest 48 atoms held, in a cell of 1.40 nm² by 25 Å, with a dipole correction. Its k-mesh is 2×2 shifted for structures and 3×3 shifted for energies, which are extrapolated from a Gaussian smearing of 0.2 eV. Each energy had a search for lower electronic states. rev-vdW-DF2's also tested for a magnet, and the other methods have spin only where it found one. Wavenumbers are with the slab held still, so by the reduced mass the stretch of a bond to one of its atoms is too low, by up to about half where that atom is much the lighter. Reactants and products are each at their lowest found, and apart, from runs that aren't among those timed here. Free molecules and solids were relaxed in rev-vdW-DF2 too, in cells and meshes of their own, and each method has one cutoff for them and the slab. Atoms count as bonded within 1.22 times the sum of their covalent radii plus 0.1 Å, and hollows of different stacking aren't told apart.", "search": "The learned potential PET-MAD began 18 scans and 40 guesses with the bonds half made, and refined the lowest, which it also tried at 24 other places. Another learned potential climbed from 32 copies of the lowest tops. DFT tried 4 of the lowest paths, and a lower one may exist. Moves between sites and conformers are taken to be faster than the step. One calculator jumped between all these structures, which is the likely cause of any warning on its trajectory's energy.", "known_errors": ["Against 15 barriers of small molecules on Ru, Rh, Ir and NiAl, derived from measurements (three are those of functionals that match molecular beams, one of them RPBE), the mean absolute error was 0.41 eV (46% of the mean size) in rev-vdW-DF2, 0.50 (55%) in r²SCAN+rVV10, 0.35 (39%) in optB88-vdW and 0.16 (18%) in RPBE. On average rev-vdW-DF2 put the 7 from the gas 0.56 eV (77%) too low, the 5 splittings on the surface 0.29 eV (31%) too low and the 3 recombinations 0.28 eV (22%) too high. In rev-vdW-DF2, 29 differences between them of over 0.2 eV (0.87 on average) were 58% off, and 86% had the right sign. So rev-vdW-DF2 missed our pass mark (0.2 eV and 25%, with differences under 50% off and 85% right in sign). RPBE met it. Trends between faces are barely tested. No measured case had a halogen, a precursor or a large ligand, or was on Mo or a silicide.", "In all 26 whole reactions that were checked against tabulated enthalpies (of metal halides, carbonyls and RuO₄), all four methods put the way from the gaseous precursor to the film too far uphill, by a mean 1.6 to 1.9 eV a molecule (47% to 57% of the mean size). Their spread doesn't show this error, and how it's shared among the steps is unknown.", "A random 162 steps were searched again on PET-MAD alone, about three times as hard and from another seed. In rev-vdW-DF2 its top was over 0.1 eV lower (about 14% of a typical barrier) in 24, and that much higher in 11. Only 10 of the lower ones were converged saddles that lead to the products, and those were at most 0.5 eV lower.", "As a test of the program alone, VASP made r²SCAN+rVV10 single points on the same structures for 1099 steps of smaller fragments without spin. Its barriers differed from our DFT code's by a mean 0.004 eV (0.6% of their mean size), and by at most 0.03."], "outcome": "The top is a saddle that was converged on DFT's forces, with a negative curvature along its mode. DFT relaxations from its two sides gave the structures before and after it. Those could stop at 0.05 eV/Å, so either may be a shelf and no true minimum.", "top_above_the_reactants_eV": {"rev-vdW-DF2": 0.11, "r²SCAN+rVV10": 0.13, "optB88-vdW": 0.12, "RPBE": 0.11, "range": "0.02 eV, 17% of their mean size (0.02 eV without RPBE)"}, "top_above_the_free_molecule_eV": {"rev-vdW-DF2": -1.73, "r²SCAN+rVV10": -1.89, "optB88-vdW": -1.69, "RPBE": -1.06, "range": "0.83 eV, 52% of their mean size (0.20 eV without RPBE)", "signs": "agree"}, "reaction_energy_eV": {"rev-vdW-DF2": 0.15, "r²SCAN+rVV10": 0.16, "optB88-vdW": 0.16, "RPBE": 0.08, "range": "0.08 eV, 58% of their mean size (0.01 eV without RPBE)", "signs": "agree"}, "rates": {"about": "By transition-state theory, at kT/h over the highest in free energy of the top and the two sides, with no tunnelling, diffusion or count of equivalent paths. Where two fragments meet, a constant is per site, and is to be multiplied by both coverages. The adsorbate's atoms vibrate harmonically on a rigid slab, with imaginary modes and those under 50 cm⁻¹ raised to that, which understates the entropy of what is loosely bound.", "°C": [200, 300, 400], "forward": {"rev-vdW-DF2_zero_point_change_to_the_top_eV": -0.01, "rev-vdW-DF2_prefactor_over_the_top_at_300_°C_per_s": "3.2e+12", "log10_rate_constant_per_s": {"rev-vdW-DF2": [11.4, 11.6, 11.7], "r²SCAN+rVV10": [11.1, 11.4, 11.6], "optB88-vdW": [11.3, 11.5, 11.7], "RPBE": [11.4, 11.6, 11.8], "range": [0.3, 0.2, 0.2], "range_without_RPBE": [0.3, 0.2, 0.1]}}, "backward": {"rev-vdW-DF2_zero_point_change_to_the_top_eV": 0.0, "rev-vdW-DF2_prefactor_over_the_top_at_300_°C_per_s": "1.7e+12", "log10_rate_constant_per_s": {"rev-vdW-DF2": [12.7, 12.6, 12.5], "r²SCAN+rVV10": [12.5, 12.4, 12.4], "optB88-vdW": [12.7, 12.6, 12.5], "RPBE": [11.9, 12.0, 12.0], "range": [0.8, 0.6, 0.5], "range_without_RPBE": [0.2, 0.2, 0.1]}}, "from_the_gas": {"about": "Of an ideal gas that is trapped at every collision, and then either leaves or takes this step, on 15 sites a nm².", "collisions_per_site_and_s_at_10_Pa": [7300.0, 6600.0, 6100.0], "log10_chance_per_collision": {"rev-vdW-DF2": [0.0, 0.0, 0.0], "r²SCAN+rVV10": [0.0, 0.0, 0.0], "optB88-vdW": [0.0, 0.0, 0.0], "RPBE": [0.0, 0.0, 0.0], "range": [0.0, 0.0, 0.0], "range_without_RPBE": [0.0, 0.0, 0.0]}}}, "in_rev-vdW-DF2": {"apart": {"AlH(CH3)Br*": "Al to 4 Al and 1 Ti; Br to 1 Al; H to 1 Al", "AlH(CH3)*": "Al to 3 Al and 1 Ti; H to 1 Al", "Br*": "Br to 2 Al"}, "along_the_path": {"before": {"eV_against_the_top_on_the_structures_mesh": -0.1, "parting_Al1–Br2_Å": 2.58, "bonded": "Al to 4 Al and 1 Ti; Br to 1 Al; H to 1 Al"}, "top": {"eV_against_the_top_on_the_structures_mesh": 0.0, "parting_Al1–Br2_Å": 3.11, "bonded": "Al to 4 Al and 1 Ti; Br to 2 Al; H to 1 Al"}, "after": {"eV_against_the_top_on_the_structures_mesh": -0.02, "parting_Al1–Br2_Å": 3.52, "bonded": "Al to 4 Al and 1 Ti; Br to 2 Al; H to 1 Al"}}, "at_the_top": {"bonds_to_the_slab_Å": {"Al1–Al(s)": [2.67, 2.89, 2.94, 3.16], "Al1–Ti(s)": [2.7], "Br2–Al(s)": [2.53, 2.88], "H7–Al(s)": [1.74]}, "own_bonds_Å": {"Al1–C3": 1.97, "C3–H4": 1.1, "C3–H5": 1.1, "C3–H6": 1.1, "Al1–H7": 1.83}, "bader_charge_e": -1.18, "bader_charges_e": {"Al1": 1.15, "Br2": -0.77, "C3": -0.71, "H4": 0.01, "H5": 0.01, "H6": -0.01, "H7": -0.86}, "work_function_eV": {"clean": 4.3, "with_it": 4.5}, "d_band_centre_of_the_bonded_atoms_when_clean_eV": 1.23, "largest_move_of_a_slab_atom_Å": 0.14, "wavenumbers_cm-1": "38i 25 41 97 104 119 143 198 211 503 611 630 648 1038 1165 1321 1394 1399 2929 3003 3016", "structure_Å": "Al1 0.00 0.00 1.39; Br2 -2.23 1.96 2.31; C3 0.95 0.19 3.11; H4 0.89 -0.74 3.69; H5 0.52 1.00 3.72; H6 2.01 0.42 2.93; H7 -1.20 -1.34 1.74; Ti(s) 0.19 0.20 -1.30; Al(s) -1.25 -1.99 0.13; Al(s) 1.56 2.35 -0.04; Al(s) 1.55 -1.97 -0.06; Al(s) -1.17 2.34 0.04; Al(s) -3.92 2.33 0.01"}}, "notes": ["No barrier was sought between the gas and its adsorbed state.", "In rev-vdW-DF2, optB88-vdW the top lies below the reactants or the products, so the barrier is only the rise to the higher of those."], "run_times": ["a search for a fragment's poses with the learned potential PET-MAD (91 atoms): 382 s on 16 vCPUs (AMD EPYC).", "a search for a step's saddles with the learned potential PET-MAD (91 atoms): 920 s on 16 vCPUs (AMD EPYC).", "rev-vdW-DF2 search for a saddle and its ends in our DFT code, with the learned potential PET-MAD choosing the steps, 2 runs (91 atoms): 227 to 1,318 s each on 16 vCPUs (AMD EPYC, Intel Xeon).", "rev-vdW-DF2 relaxation of a slab in our DFT code (84 atoms): 22 s on 16 vCPUs (AMD EPYC).", "rev-vdW-DF2 single point on a slab in our DFT code, with a search for lower electronic states, 3 runs (84 to 91 atoms): 16 to 228 s each on 16 vCPUs (AMD EPYC).", "r²SCAN+rVV10 single point on a slab in our DFT code, with a search for lower electronic states, 2 runs (84 to 91 atoms): 87 to 111 s each on 16 vCPUs (AMD EPYC).", "optB88-vdW single point on a slab in our DFT code, with a search for lower electronic states, 2 runs (84 to 91 atoms): 23 to 46 s each on 16 vCPUs (AMD EPYC).", "RPBE single point on a slab in our DFT code, with a search for lower electronic states, 2 runs (84 to 91 atoms): 21 to 28 s each on 16 vCPUs (AMD EPYC).", "searches for saddles and their ends with a learned potential, and not DFT (91 atoms): 29 s on one shared H100.", "rev-vdW-DF2 force constants of an adsorbate by finite differences in our DFT code, 2 runs (91 atoms): 167 to 265 s each on 16 vCPUs (AMD EPYC)."]}